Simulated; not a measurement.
{"material": "P6₃/mmc Ru(0001) on Pm-3n Mo₃Ga(111)", "family": "joints between two conductors", "design": {"substrate": "Mo3Ga", "film": "Ru", "fit": 1}, "method": "One abrupt interface between two stoichiometric slabs in vacuum, at 0 K, with the film strained to the substrate. Indices are on the axes of each space group's standard setting. Each crystal was relaxed beforehand in r²SCAN+rVV10 in VASP. The learned potential PET-MAD ranked its faces and endings, and with D3 chose the arrangement, and but for magnetic metals and some other magnets set the film's thinning and inner displacements and each slab's far face, which DFT holds as they are. r²SCAN+rVV10 in our DFT code (PAW, 480 eV, dipole correction) relaxed up to 6 Å on each side of the interface, and the same atoms of each slab alone, for up to three pairs of endings. The values are those of the pair with the highest work of separation less the cost of its two cuts, which is the potential's less what the bare slabs gain in DFT.", "check_against_measurements": {"summary": "The works were compared with published values for 30 pairs. The 6 pairs of solid elements, whose values rest on estimated surface energies, were 0.27 J/m² off (root mean square), but the 24 of a metal on a carbide, nitride or boride, mostly measured as liquid drops and then raised by 28% (the median by which the solid metals' calculated surface energies exceed their liquids' measured surface tensions), were 1.3 J/m² too high on average, and their differences hardly beat predicting none (1.15 against 1.26 J/m²). The work functions of 41 faces, nearly all of elements, were 0.31 eV off, and 0.11 eV too low on average. Works between other compounds, and the distance, are unchecked. About a fifth of the library was added after this comparison: most of its magnets, ordered alloys and semimetals, every crystal of over 24 atoms, and those with Pr, Nd or a noble gas.", "properties": {"work of separation": {"bar": "missed, with an error in a change of 1.18 J/m², against a bar of 0.45 and 1.44 for predicting no change", "least_change_taken_as_resolved": "1.45 J/m²"}, "contact potential": {"bar": "missed, with an error in a change of 0.41 eV, against a bar of 0.30 and 0.82 for predicting no change", "least_change_taken_as_resolved": "0.45 eV"}}}, "warnings": ["Nothing tests how far the two crystals would react in time, or whether this interface could be grown. Other faces, endings or oxygen contents can give very different values."], "substrate": {"formula": "Mo3Ga", "space_group": "Pm-3n", "lattice_lengths_A": [4.935, 4.935, 4.935], "face": "(111)", "cells_in_the_ending": 1, "outer_planes_before_relaxing": "Mo₃, Ga at 0.7 Å, Mo₃ at 1.4 Å, Ga at 2.1 Å", "on_the_relaxed_bare_face": "each element's outermost atom lies at a depth of 0.0 Å for Mo and 0.5 Å for Ga", "bare_work_function_eV": 4.05}, "film": {"formula": "Ru", "space_group": "P6_3/mmc", "lattice_lengths_A": [2.699, 2.699, 4.267], "face": "(0001)", "cells_in_the_ending": 1, "outer_planes_before_relaxing": "Ru, Ru at 2.1 Å", "note": "The lattice lengths are the unstrained crystal's, and the bare levels the strained film's.", "bare_work_function_eV": 5.22}, "fit": "7 cells of Ru(0001) on 1 of Mo₃Ga(111), with [5-4-10] along [10-1], in 42.2 Å² and 78 atoms; the film is strained by −2.3% and −2.3% in the plane and +1.2% along its normal", "values": {"work_of_separation_J_per_m2": 5.05, "shortest_distance_across_A": 2.51, "contact_potential_eV": 1.16}, "standard_errors": {}, "definitions": {"work_of_separation_J_per_m2": "The energy to part the interface into two relaxed slabs, with the film still strained.", "shortest_distance_across_A": "The shortest distance between an atom of the substrate and one of the film.", "contact_potential_eV": "The film's work function less the substrate's, on the bare faces that join."}, "search": ["the learned potential PET-MAD, with D3's dispersion, relaxed 64 placings of 2 pairs of endings, and has a work of separation of 5.30 J/m² for this one", "Mo₃Ga ends, before relaxing and in one cell of its face, in Mo₃, Ga at 0.7 Å, Mo₃ at 1.4 Å, Ga at 2.1 Å", "Ru ends, before relaxing and in one cell of its face, in Ru, Ru at 2.1 Å"], "other_endings": ["in the same DFT with Mo₃Ga ending in Ga, Mo₃ at 0.7 Å, Ga at 1.4 Å, Mo₃ at 2.1 Å, which ranks 0.35 J/m² behind: contact potential +0.86 eV and work of separation 4.70 J/m², with a bare work function of 4.35 eV for Mo₃Ga and Ru–Ga nearest across (its joined cell's furthest atom, of Ru, moved 0.69 Å)"], "bonding": "shortest distance across 2.51 Å (Ru–Mo, the film's atom first); contacts within 1.17 times their covalent radii and 0.7 Å of both atoms' shortest: Ru–Mo 35.6 per nm² at 2.51–3.11 Å, Ru–Ga 7.1 per nm² at 2.86 Å", "structure": {"cell_A": [[6.979, 0.0, 0.0], [-3.49, 6.044, 0.0], [0.0, 0.0, 38.4]], "symbols": "Ga Mo Mo Mo Ga Mo Mo Mo Ga Mo Mo Mo Ga Mo Mo Mo Ga Mo Mo Mo Ga Mo Mo Mo Ga Mo Mo Mo Ga Mo Mo Mo Ga Mo Mo Mo Ru Ru Ru Ru Ru Ru Ru Ru Ru Ru Ru Ru Ru Ru Ru Ru Ru Ru Ru Ru Ru Ru Ru Ru Ru Ru Ru Ru Ru Ru Ru Ru Ru Ru Ru Ru Ru Ru Ru Ru Ru Ru", "substrate_atoms": 36, "positions_from_the_learned_potential_A": [[0.0, 0.0, 6.95], [4.41, 3.4, 7.74], [1.83, 2.12, 7.74], [4.23, 0.52, 7.74], [-0.0, 4.03, 8.31], [2.69, 4.47, 8.98], [1.77, 0.09, 8.98], [6.02, 1.49, 8.98], [3.49, 2.02, 9.86], [0.87, 5.53, 10.43], [-1.73, 4.03, 10.44], [0.86, 2.53, 10.43], [0.0, 0.0, 11.13], [2.61, 0.48, 11.87], [5.26, 2.02, 11.87], [2.6, 3.54, 11.87], [0.0, 4.03, 12.57], [0.87, 1.51, 13.28], [5.23, -0.0, 13.28], [4.36, 4.53, 13.28], [3.49, 2.02, 13.97], [-0.88, 2.49, 14.69], [1.77, 4.04, 14.69], [-0.89, 5.56, 14.69], [-0.0, 0.0, 15.45], [4.32, 3.52, 16.12], [1.77, 1.99, 16.12], [4.37, 0.54, 16.12], [-0.0, 4.03, 16.67], [2.62, 4.55, 17.6], [-1.76, 6.04, 17.59], [-0.86, 1.51, 17.6], [3.49, 2.02, 18.39], [0.65, 5.55, 18.74], [-1.64, 3.83, 18.74], [0.99, 2.71, 18.74], [5.98, 1.16, 31.45], [0.0, 0.01, 29.36], [5.98, 1.16, 27.2], [0.0, 0.01, 25.07], [6.0, 1.13, 22.93], [-0.0, 0.01, 19.9], [2.99, 4.62, 31.45], [3.99, 3.46, 29.36], [2.99, 4.61, 27.2], [3.98, 3.47, 25.05], [3.0, 4.65, 22.93], [3.91, 3.49, 20.78], [0.5, 5.48, 31.45], [1.5, 4.33, 29.36], [0.5, 5.48, 27.2], [1.49, 4.33, 25.04], [0.51, 5.49, 22.88], [1.55, 4.36, 20.79], [3.49, 2.03, 31.45], [4.49, 0.87, 29.36], [3.49, 2.02, 27.2], [4.49, 0.87, 25.05], [3.49, 2.03, 22.92], [4.54, 0.93, 20.78], [1.0, 2.89, 31.45], [2.0, 1.74, 29.36], [1.0, 2.89, 27.2], [1.99, 1.73, 25.05], [1.0, 2.87, 22.88], [2.01, 1.66, 20.78], [-1.49, 3.75, 31.45], [-0.5, 2.6, 29.36], [-1.5, 3.75, 27.2], [-0.5, 2.6, 25.04], [-1.51, 3.75, 22.88], [-0.49, 2.54, 20.79], [1.5, 0.3, 31.45], [-1.0, 5.19, 29.36], [1.5, 0.3, 27.2], [-1.0, 5.19, 25.05], [1.46, 0.29, 22.93], [-1.05, 5.22, 20.79]], "relaxed_positions_A": [[0.0, 0.0, 6.95], [4.41, 3.4, 7.74], [1.83, 2.12, 7.74], [4.23, 0.52, 7.74], [-0.0, 4.03, 8.31], [2.69, 4.47, 8.98], [1.77, 0.09, 8.98], [6.02, 1.49, 8.98], [3.49, 2.02, 9.86], [0.87, 5.53, 10.43], [-1.73, 4.03, 10.44], [0.86, 2.53, 10.43], [0.0, 0.0, 11.13], [2.61, 0.48, 11.87], [5.26, 2.02, 11.87], [2.6, 3.54, 11.87], [0.0, 4.03, 12.57], [0.87, 1.51, 13.28], [5.23, 0.0, 13.28], [4.36, 4.53, 13.28], [3.49, 2.02, 13.98], [-0.87, 2.49, 14.69], [1.76, 4.04, 14.69], [-0.89, 5.55, 14.69], [-0.0, 0.0, 15.46], [4.34, 3.51, 16.13], [1.76, 2.01, 16.13], [4.36, 0.53, 16.13], [-0.0, 4.03, 16.69], [2.63, 4.54, 17.63], [-1.76, 6.05, 17.63], [-0.87, 1.5, 17.63], [3.49, 2.02, 18.4], [0.68, 5.55, 18.77], [-1.66, 3.86, 18.77], [0.97, 2.68, 18.77], [5.98, 1.16, 31.5], [0.0, 0.01, 29.42], [5.98, 1.16, 27.25], [-0.0, 0.01, 25.09], [6.0, 1.14, 22.97], [-0.01, 0.0, 20.01], [2.99, 4.62, 31.5], [3.99, 3.46, 29.42], [2.99, 4.62, 27.25], [3.98, 3.46, 25.09], [3.0, 4.64, 22.98], [3.92, 3.48, 20.82], [0.5, 5.48, 31.5], [1.5, 4.33, 29.42], [0.5, 5.48, 27.25], [1.49, 4.32, 25.09], [0.51, 5.49, 22.92], [1.54, 4.35, 20.84], [3.49, 2.03, 31.5], [4.49, 0.87, 29.42], [3.49, 2.03, 27.25], [4.49, 0.87, 25.09], [3.49, 2.02, 22.96], [4.53, 0.92, 20.82], [1.0, 2.89, 31.5], [1.99, 1.74, 29.42], [1.0, 2.89, 27.25], [1.99, 1.73, 25.1], [1.0, 2.87, 22.91], [2.01, 1.67, 20.82], [-1.5, 3.75, 31.5], [-0.5, 2.6, 29.42], [-1.5, 3.75, 27.25], [-0.5, 2.61, 25.09], [-1.51, 3.76, 22.91], [-0.5, 2.55, 20.83], [1.5, 0.3, 31.5], [-1.0, 5.19, 29.42], [1.49, 0.3, 27.25], [-0.99, 5.19, 25.09], [1.47, 0.3, 22.97], [-1.04, 5.21, 20.83]], "largest_force_eV_per_A": 0.057}, "run_times": ["structure search with the learned potential PET-MAD and D3 (78 atoms): 172 s on 16 vCPUs (AMD EPYC).", "r²SCAN+rVV10 relaxation of a slab in our DFT code, 5 runs (36 to 78 atoms): 75 to 328 s each on 16 vCPUs (AMD EPYC, Intel Xeon).", "r²SCAN+rVV10 single point of a slab in our DFT code, 5 runs (36 to 78 atoms): 59 to 718 s each on 16 vCPUs (Intel Xeon)."]}